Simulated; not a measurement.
{"formula": "Sr2NbN3", "space_group": "C2/c", "property": "surface energy and band edges", "of": {"face": "(0 1 0)", "termination": "2 Sr, with 2 N at 0.45 Å beneath it as cut"}, "method": {"name": "r²SCAN on a slab, with HSE06 for the band edges that are marked so", "program": "dft", "known_error": "In our tests on ten faces, ionisation energies were on average 0.4 eV off in HSE06 and 0.8 in r²SCAN, and up to 1.1 and 1.7 too low (MgO), and seven faces' affinities 0.3 and 0.4 eV off on average, and up to 0.9 and 1.2; the surface energy is untested."}, "notes": ["The band edges are the crystal's own, and leave out the face's states in the gap.", "The cut breaks 15.9 Sr–N (2.59 to 3.06 Å) bonds per nm², for the two new faces together.", "The slab is bare and stoichiometric. A learned potential (PET-OMat) chose its cut and starting positions, from which r²SCAN relaxed it, with its middle held. A reconstruction may have been missed.", "The remaining notes are on the crystal's structure and ground state.", "The gap in r²SCAN is typically 20 to 30% too narrow, by our tests."], "caution": "Some of these results are doubtful; see the notes after them.", "values": {"surface_energy_J_per_m2": 0.78, "ionisation_energy_eV": 2.53, "electron_affinity_eV": -0.18, "ionisation_energy_hse06_eV": 2.91, "electron_affinity_hse06_eV": -0.45, "gap_at_face_eV": 1.64, "empty_surface_states_below_conduction_bottom_eV": 1.06, "tensile_surface_stress_averaged_over_directions_N_per_m": 0.8, "outer_atoms_move_out_from_slab_middle_A": {"Sr": -0.15}}, "structure": {"cell": {"a": 6.022, "b": 11.237, "c": 12.567, "beta": 92.53}, "sites": [["Sr", "8f", 0.2301, 0.1157, 0.4227], ["Sr", "8f", 0.2414, 0.2017, 0.8578], ["Nb", "8f", 0.2333, 0.4987, 0.3368], ["N", "4e", 0, 0.5874, 0.25], ["N", "4e", 0, 0.998, 0.25], ["N", "8f", 0.1669, 0.338, 0.3749], ["N", "8f", 0.2097, 0.0929, 0.0406]], "relaxed_in": "r²SCAN", "starting_structure": "a calculated one from the Materials Project", "slab": {"atoms": 72, "thickness_A": 16.9, "surface_cell": {"a": 6.02, "b": 12.57, "gamma": 87.5}}}, "ground_state": {"method": "r²SCAN", "program": "dft", "energy_above_hull_meV_per_atom": 0, "magnetic_order": "none"}, "notes_on_the_results": {"notes": ["The lowest of the face's empty states lies only 0.89 eV under the vacuum level, and so may reach well outside the face.", "The remaining notes are on the crystal's structure and ground state.", "Learned potentials relaxed some other structures of this formula and put them higher, and DFT didn't calculate them, so one may still be lower."]}, "run_times": {"this_property": ["The learned potential PET-OMat, first guess at the structure, which DFT may not use (24 atoms): 11 s on 4 vCPUs (AMD EPYC).", "The learned potential PET-OMat, screening and relaxations of candidate slabs, 3 runs (at most 128 atoms): from 66 s (1 face) to 17 min (17 faces) on 16 vCPUs, summing to 20 min.", "r²SCAN relaxation in a fixed cell, 6 runs (cell with vacuum): from 12 s (24 atoms, 9 k-points, 5 steps) to 1.8 min (144 atoms, 4 k-points, 7 steps) on 16 vCPUs (AMD EPYC), summing to 4.5 min.", "r²SCAN single point, 8 runs: from 11 s (24 atoms, 16 k-points, cell with vacuum) to 97 s (144 atoms, 9 k-points, cell with vacuum) on 16 vCPUs (AMD EPYC), summing to 4.6 min.", "r²SCAN single point, 4 runs: from 15 s (24 atoms, 4 k-points, cell with vacuum) to 23 s (48 atoms, 2 k-points, cell with vacuum) on 4 vCPUs (AMD EPYC), summing to 77 s.", "r²SCAN single point with band energies, 3 runs (cell with vacuum): from 42 s (48 atoms, 16 k-points, bands at 20 k-points) to 3.5 min (144 atoms, 9 k-points, bands at 12 k-points) on 16 vCPUs (AMD EPYC), summing to 5.1 min.", "r²SCAN single point with band energies (24 atoms, 24 k-points, bands at 1 k-point): 16 s on 4 vCPUs (AMD EPYC).", "HSE06 single point with band energies (24 atoms, 24 k-points, bands at 6 k-points): 27 s on 16 vCPUs (AMD EPYC).", "HSE06 single point, 3 runs (cell with vacuum): from 17 s (24 atoms, 4 k-points) to 5.7 min (96 atoms, 4 k-points) on 16 vCPUs (AMD EPYC), summing to 6.5 min.", "Together these used 11 vCPU-hours.", "These runs were for 3 cuts of its faces together."]}}